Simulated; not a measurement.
{"formula": "DyPSe3S", "space_group": "P-1", "property": "point defect", "of": {"defect": "S vacancy"}, "method": {"name": "HSE06 supercell at one k-point, with the atoms held where r²SCAN+rVV10 left them after a search in PBEsol, and corrected for its size", "program": "VASP 6.6.1, with our DFT code for the band gap and the permittivities, and pydefect 0.10.1 for the correction", "known_error": "Seven anion vacancies' levels were 0.5 eV from measured ones on average."}, "notes": ["Charges from +2 to 0 were calculated, in a supercell of 48 atoms whose images lie 11.0 Å apart. There, at one mean-value k-point, away from Γ, VASP relaxed six defect structures with PBEsol, and then, with r²SCAN+rVV10, the best at each charge that the defect held. A relaxation stops, often at its first step in the second functional, once it is predicted to gain under 4 meV more in the first or 8 meV in the second, and that gain is counted. One that runs out of steps may have up to 50 meV left. The size correction (after Kumagai and Oba) uses a static permittivity of 5.5 to 10.9 by axis.", "The remaining notes are on the crystal's structure and ground state.", "Dy is calculated as trivalent, with its 4f electrons held in the core, so their moment and levels are left out. Its PAW file is pslibrary's, regenerated with an added f projector that was set by agreement with VASP.", "The gap in r²SCAN+rVV10 is typically 20 to 30% too narrow, by our tests."], "caution": "Some of these results are doubtful; see the notes after them.", "structure": {"cell": {"a": 6.641, "b": 6.8, "c": 7.163, "alpha": 84.93, "beta": 88.43, "gamma": 80.18}, "sites": [["Dy", "2i", 0.2116, 0.1968, 0.0656], ["P", "2i", 0.3076, 0.7705, 0.7989], ["Se", "2i", 0.0737, 0.0423, 0.7344], ["Se", "2i", 0.1222, 0.5321, 0.7683], ["Se", "2i", 0.4267, 0.2612, 0.3841], ["S", "2i", 0.3951, 0.7777, 0.073]], "relaxed_in": "r²SCAN+rVV10", "starting_structure": "a calculated one from the Open Quantum Materials Database"}, "values": {"host_band_gap_eV": 2.12, "stable_charges": [1, 0], "further_charges_may_be_stable": true, "transition_levels": [{"charges": "+1/0", "above_valence_band_eV": 0.69, "below_conduction_band_eV": 1.43}]}, "ground_state": {"method": "r²SCAN+rVV10", "program": "our DFT code", "energy_above_hull_meV_per_atom": 12, "magnetic_order_without_4f_moments": "none"}, "notes_on_the_results": {"notes": ["VASP then ran HSE06 on three of the defect's structures and on the perfect cell, with the atoms held. Those are the states that were stable in r²SCAN or might become so, and the hybrid hasn't tested any other charge. The valence-band top is the perfect cell's highest level, moved by r²SCAN's step from its k-point to the true top, and the gap of 2.1 eV is HSE06's by our DFT code. The 4f electrons of Dy are held in the core, so any band edge, level or trapping that they would bring is left out.", "As the Fermi level rises through the gap, the defect's charge goes from +1 to 0. (+1/0) lies 0.69 eV above the valence-band top and 1.43 eV below the conduction-band bottom. No negative state was found to be stable in the gap.", "Counting from the valence-band top, the study from r²SCAN+rVV10's energies, in the same gap, has (+1/0) at 0.75 eV.", "At a charge of +1, with one unpaired electron and 87% of the atoms' spin on one P and three Se, one Se atom nearby moves 3.5 Å, into the empty site, and then has 1 P at 2.23 Å and 2 Dy at 2.94 to 3.01 Å. At a charge of 0, one Se atom nearby moves 1.3 Å towards the site, and then has 1 P at 2.26 Å and 2 Dy at 2.77 to 2.83 Å.", "No run was made at a negative charge, since the search stops where PBEsol shows no level of the defect's own for more electrons, so such a state isn't ruled out.", "At a charge of +1 it has in effect become Se on S's site beside a vacancy of Se. No barrier to that change was calculated, so a plain vacancy may persist, with other levels. Only the nearest neighbours are listed, so longer bonds may be left out."]}, "run_times": {"this_property": ["Our DFT code, r²SCAN single point (12 atoms, 36 k-points): 14 s on 4 vCPUs (Intel Xeon).", "Our DFT code, r²SCAN single point (12 atoms, 140 k-points): 19 s on 16 vCPUs (Intel Xeon).", "Our DFT code, r²SCAN single point with band energies, 2 runs (12 atoms, 36 k-points): 10 s (bands at 66 k-points) and 12 s (bands at 126 k-points) on 16 vCPUs (AMD EPYC).", "Our DFT code, r²SCAN single point with band energies, 2 runs (12 atoms): 24 s (36 k-points, bands at 15 k-points) and 33 s (60 k-points, bands at 4 k-points) on 4 vCPUs (Intel Xeon).", "Our DFT code, HSE06 single point with band energies (12 atoms, 36 k-points, bands at 5 k-points): 3.9 min on 16 vCPUs (AMD EPYC).", "Our DFT code, r²SCAN DFPT Γ-point phonons, permittivity and Born charges with their ground state (12 atoms, 48 k-points, 576-point k-mesh for the field's response in a reduced basis): 11 min on 16 vCPUs (AMD EPYC).", "pydefect, finite-size charge corrections, 8 runs: 2 to 4 s each on 4 vCPUs, summing to 20 s.", "Its runs, timed or not, include those on the perfect crystal, and the semilocal search for the defect's structures."]}}